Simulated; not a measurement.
{"formula": "SrSi7N10", "space_group": "Pc", "property": "point defect", "of": {"defect": "P on Si's site", "site": ["Si", "2a", 0.6548, 0.3805, 0.2811]}, "method": {"name": "DD-RSH-CAM supercell at one k-point, with the atoms held where r²SCAN left them after a search in PBEsol, and corrected for its size", "program": "VASP 6.6.1, with our DFT code for the band gap and the permittivities, and pydefect 0.10.1 for the correction", "known_error": "Seventeen donors' levels were 0.19 eV from measured ones on average, but the six deeper than 0.1 eV were 0.4 off and the worst 1.7."}, "notes": ["VASP then ran DD-RSH-CAM on four of the defect's structures and on the perfect cell, with the atoms held. Those are the states that were stable in r²SCAN or might become so, and the hybrid hasn't tested any other charge. The valence-band top is the perfect cell's highest level, moved by r²SCAN's step from its k-point to the true top, and the gap of 6.3 eV is DD-RSH-CAM's by our DFT code. DD-RSH-CAM's share of exact exchange falls from 100% at short range to 25% at long range, which is the inverse of the crystal's electronic permittivity, and is half way between at 0.3 Å.", "Only the nearest neighbours are listed, so longer bonds may be left out.", "The remaining notes are on the crystal's structure and ground state.", "The gap in r²SCAN is typically 20 to 30% too narrow, by our tests."], "caution": "Some of these results are doubtful; see the notes after them.", "structure": {"cell": {"a": 6.835, "b": 6.729, "c": 9.61, "beta": 106.11}, "sites": [["Sr", "2a", 0.005, 0.0507, 0.0054], ["Si", "2a", 0.1015, 0.3761, 0.3556], ["Si", "2a", 0.2852, 0.3654, 0.6721], ["Si", "2a", 0.4121, 0.0258, 0.3372], ["Si", "2a", 0.467, 0.3708, 0.9773], ["Si", "2a", 0.5972, 0.0267, 0.649], ["Si", "2a", 0.6548, 0.3805, 0.2811], ["Si", "2a", 0.8419, 0.395, 0.5913], ["N", "2a", 0.0635, 0.3821, 0.532], ["N", "2a", 0.2037, 0.156, 0.3335], ["N", "2a", 0.2471, 0.416, 0.8405], ["N", "2a", 0.3827, 0.1317, 0.6879], ["N", "2a", 0.4524, 0.4619, 0.1411], ["N", "2a", 0.5043, 0.1175, 0.9931], ["N", "2a", 0.6319, 0.1298, 0.3006], ["N", "2a", 0.6644, 0.4986, 0.4406], ["N", "2a", 0.7952, 0.1659, 0.6437], ["N", "2a", 0.872, 0.422, 0.2263]], "relaxed_in": "r²SCAN", "starting_structure": "a calculated one from the Materials Project"}, "values": {"host_band_gap_eV": 6.33, "stable_charges": null, "transition_levels": [{"charges": "+1/-1", "above_valence_band_eV": null, "below_conduction_band_eV": null}, {"charges": "-1/-3", "above_valence_band_eV": null, "below_conduction_band_eV": null}]}, "ground_state": {"method": "r²SCAN", "program": "our DFT code", "energy_above_hull_meV_per_atom": 16, "magnetic_order": "none"}, "notes_on_the_results": {"notes": ["Charges from +1 to −3 were calculated, in a supercell of 72 atoms whose images lie 9.6 Å apart. There, at one mean-value k-point, away from Γ, VASP relaxed 22 defect structures with PBEsol, and then, with r²SCAN, the best at each charge that the defect held. A relaxation stops, often at its first step in the second functional, once it is predicted to gain under 4 meV more in the first or 8 meV in the second, and that gain is counted. One that runs out of steps may have up to 50 meV left. The size correction (after Kumagai and Oba) uses a static permittivity of 9 to 25 by axis. Of three sites it is on the one that is lowest at a charge of +1, by 0.04 and 0.09 eV in PBEsol. Its other charges were started only there, and on another site its levels may differ. Of the seven sites that Si has, only three were calculated.", "The study in r²SCAN has these doubts. At a charge of −3, but for the move of the conduction-band bottom to HSE06's, electrons are bound hardly more deeply than in the perfect crystal, if at all, and may lie on the host. So that charge isn't counted. Whether a charge more negative than −1 is stable isn't known, since that turns on an energy that this method can't give. The hybrid ran only on its structures, so a level beside a charge of −3 isn't settled here either.", "As the Fermi level rises through the gap, the defect's charge seems to go from +1 to −1, then −3. (+1/−1) isn't settled: at a charge of 0, the search for a trapped electron found only one that has at most a quarter of its orbital on any one atom, and whose depth this method can't give. Such a carrier can still be a small polaron that one atom shares with its neighbours. By r²SCAN or r²SCAN+rVV10, with the self-interaction taken out, most that we examined had over two thirds of their orbital on seven atoms. Whatever that state's energy, the charges +1 and −1 cross 5.01 eV above the valence-band top and 1.32 eV below the conduction-band bottom, so the donor level is at least that deep. The charge of −1 may not be stable at all, since the state at a charge of 0 may lie lower. (−1/−3) isn't settled, and came out 5.61 eV above the valence-band top and 0.72 eV below the conduction-band bottom. It takes more than one electron at once (negative U), and there the charge −2 lies 0.29 eV higher.", "Counting from the valence-band top, the study from r²SCAN's energies, in HSE06's gap of 5.3 eV, has (+1/−1) unsettled at 4.17 eV; (−1/−3) at 4.97 eV. That puts (−1/−3) 0.35 eV below HSE06's conduction-band bottom. Not all of that study's levels are settled.", "At a charge of +1, it has 4 N at 1.64 Å, where Si had 4 N at 1.72 Å. At a charge of −1, it has 3 N at 1.59 to 1.72 Å, where Si had 4 N at 1.72 Å (of which 1 N is now 3.00 Å away), and lies 0.9 Å off the site. At a charge of −3, it has 3 N at 1.69 Å, where Si had 4 N at 1.72 Å (of which 1 N is now 2.93 Å away), and one N atom has moved 1.3 Å away from the defect's site."]}, "run_times": {"this_property": ["Our DFT code, r²SCAN DFPT permittivity and Born charges with their ground state (36 atoms, 24 k-points, further k-points of its own for the field's response): 27 s on 16 vCPUs (AMD EPYC).", "Our DFT code, RPA@r²SCAN dielectric matrix at one q-point with its ground state (36 atoms, 2 k-points, 1,771 empty bands, 150 eV screening cutoff): 76 s on 16 vCPUs (AMD EPYC).", "Our DFT code, DD-RSH-CAM single point (36 atoms, 12 k-points): 1.8 min on 16 vCPUs (AMD EPYC).", "Our DFT code, DD-RSH-CAM's screened stand-in single point with band energies (36 atoms, 12 k-points, bands at 1 k-point): 2.3 min on 16 vCPUs (AMD EPYC).", "Our DFT code, r²SCAN single point (36 atoms, 24 k-points): 22 s on 4 vCPUs (AMD EPYC).", "Our DFT code, HSE06 single point with band energies (36 atoms, 12 k-points, bands at 1 k-point): 1.8 min on 16 vCPUs (AMD EPYC).", "Our DFT code, r²SCAN single point with band energies (36 atoms, 48 k-points, bands at 4 k-points): 13 s on 16 vCPUs (AMD EPYC).", "Our DFT code, r²SCAN DFPT Γ-point phonons, permittivity and Born charges with their ground state (36 atoms, 24 k-points, further k-points of its own for the field's response): 1.7 min on 16 vCPUs (AMD EPYC).", "pydefect, finite-size charge corrections, 35 runs: 2 to 4 s each on 4 vCPUs (AMD EPYC), summing to 98 s.", "Its runs, timed or not, include those on the perfect crystal, and the semilocal search for the defect's structures."]}}